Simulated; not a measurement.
{"formula": "C12H9ClN2O", "space_group": "P-1", "property": "orbital make-up of the electronic states", "method": {"name": "r²SCAN+rVV10, with Löwdin's projections of the states", "program": "our DFT code", "known_error": "In our tests on 61 crystals, our DFT code and VASP agreed within 0.05 eV on a centre and 1 point on a share nine times in ten, but another choice of orbitals often changes a share by 10 to 60% of itself, and typically moves a centre by 0.1 eV, or by 0.3 for an early metal's d and 0.7 for a metal's p."}, "notes": ["Our DFT code projects the states on free atoms' orbitals, made orthogonal by Löwdin's method, and our own script averages over energy, so counts and shares are approximate.", "A shell's centre is the mean energy of the middle 80% of its filled states, over all its element's atoms, and its marks are the means around their 10% and 90% points. Its count includes its share of the bonds, so a formally empty shell has one too.", "Energies are from the valence-band top, and states are counted down to −12 eV. A shell may have gaps between its marks, so its centre is a mean and needn't be a level. Weight in a distant band can pull a mark far out, and the centre too.", "The shares of the highest filled and the lowest empty state are means over any states that are degenerate with them. Those within 0.3 eV can differ, since a flatter band nearby can outweigh that state.", "The rest of the states lies in shells that aren't named, such as most elements' outer s, or in no orbital, as between the atoms.", "The remaining notes are on the crystal's structure and ground state.", "In a crystal of molecules, the gap in r²SCAN+rVV10 was typically 35 to 45% narrower than by G₀W₀ in our tests."], "caution": "Some of these results are doubtful; see the notes after them.", "values": {"filled_shells": {"C 2p": {"electrons_per_atom": 2.7, "centre_eV": -5.16, "lower_mark_eV": -10.0, "upper_mark_eV": -1.3}, "H 1s": {"electrons_per_atom": 0.7, "centre_eV": -6.27, "lower_mark_eV": -10.3, "upper_mark_eV": -3.5}, "O 2p": {"electrons_per_atom": 4.7, "centre_eV": -3.18, "lower_mark_eV": -6.7, "upper_mark_eV": -0.7}, "N 2p": {"electrons_per_atom": 3.6, "centre_eV": -4.99, "lower_mark_eV": -10.2, "upper_mark_eV": -0.9}, "Cl 3p": {"electrons_per_atom": 5.1, "centre_eV": -3.43, "lower_mark_eV": -6.8, "upper_mark_eV": -1.8}}, "shares_within_0.3_eV_of_the_valence_band_top_percent": {"C 2p": 61, "N 2p": 18, "Cl 3p": 11, "O 2p": 8, "the rest": 1}, "shares_within_0.3_eV_of_the_conduction_band_bottom_percent": {"C 2p": 67, "N 2p": 18, "O 2p": 10, "the rest": 4}, "shares_of_the_highest_filled_state_percent": {"C 2p": 63, "N 2p": 18, "Cl 3p": 13, "O 2p": 5, "the rest": 1}, "shares_of_the_lowest_empty_state_percent": {"C 2p": 65, "N 2p": 19, "O 2p": 10, "H 1s": 1, "Cl 3p": 1, "the rest": 5}}, "structure": {"cell": {"a": 6.093, "b": 7.926, "c": 10.606, "alpha": 89.84, "beta": 87.47, "gamma": 78.25}, "sites": [["C", "2i", -0.0085, 0.0343, 0.2442], ["C", "2i", 0.0603, 0.9313, 0.3471], ["C", "2i", 0.0869, 0.4426, 0.3127], ["C", "2i", 0.1047, 0.4648, 0.7412], ["C", "2i", 0.1028, 0.6356, 0.1018], ["C", "2i", 0.1097, 0.7427, 0.9857], ["C", "2i", 0.1511, 0.0762, 0.1573], ["C", "2i", 0.2943, 0.4475, 0.255], ["C", "2i", 0.2871, 0.8711, 0.3634], ["C", "2i", 0.3039, 0.5479, 0.1485], ["C", "2i", 0.3793, 0.0139, 0.1755], ["C", "2i", 0.4476, 0.9119, 0.2781], ["H", "2i", 0.0631, 0.101, 0.5853], ["H", "2i", 0.0719, 0.3665, 0.3965], ["H", "2i", 0.1846, 0.9159, 0.7682], ["H", "2i", 0.2252, 0.2092, -0.0021], ["H", "2i", 0.2702, 0.4663, 0.6991], ["H", "2i", 0.3759, 0.1373, 0.7093], ["H", "2i", 0.4471, 0.3722, 0.291], ["H", "2i", 0.4617, 0.5579, 0.1013], ["H", "2i", 0.5037, 0.0503, 0.1104], ["O", "2i", 0.2886, 0.7566, 0.9328], ["N", "2i", 0.0987, 0.3714, 0.8455], ["N", "2i", 0.0965, 0.1807, 0.0526], ["Cl", "2i", 0.3754, 0.7407, 0.4915]], "relaxed_in": "r²SCAN+rVV10", "starting_structure": "a measured one from the Crystallography Open Database"}, "ground_state": {"method": "r²SCAN+rVV10", "program": "our DFT code", "energy_above_hull_meV_per_atom": 257, "magnetic_order": "none"}, "notes_on_the_results": {"notes": ["What a shell has below the lowest energy that is counted, as in the 2s bands of N, O and F, is left out, so its count can be short. That limit may run through a band here, so the marks and centres of H 1s and N 2p may depend on it.", "The remaining notes are on the crystal's structure and ground state.", "Its volume ends 8% smaller than in the measured structure from which it began. The calculation leaves out thermal and zero-point expansion."]}, "run_times": {"this_property": ["Our DFT code, r²SCAN+rVV10 single point with density of states (50 atoms, 60 k-points, 420-point k-mesh for the density of states): 1.7 min on 16 vCPUs (AMD EPYC)."]}}